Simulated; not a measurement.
{"reaction": "MgF2 + NH3 → MgF(NH2) + HF", "what": "Exchange of F in magnesium difluoride with NH3, in the gas", "ligands": {"NH2": "amido"}, "about": "Each species is calculated as one uncharged molecule in vacuum, in its lowest form found, whatever its form in a real solid, liquid or vapour. Molecules are chosen to fill series, and some have never been made.", "series": ["Exchange of F in MF2 with NH3, in the gas", "Exchange of X in MgX2 with NH3, in the gas"], "method": {"program": "The DFT code, in Gaussian basis sets, with all electrons and scalar relativity (X2C).", "structures": "Shapes, conformers and spins were searched with the learned potential OrbMol-v2. The lowest few of each spin were then relaxed in PBE0-D3(BJ), which also gave the harmonic vibrations. That used x2c-TZVPPall on C and H, and the energies' basis on other atoms.", "energies": "Single points on those structures, each with a search for lower electronic states, in x2c-TZVPPall (quadruple zeta from K on) with added diffuse functions, and with no counterpoise correction. Open shells are unrestricted, and so is a singlet where that lowers it. Each species has the spin that is lowest in ωB97M-V, which is the main method. ωB97M(2) is a double hybrid.", "CCSD(T)": "On restricted Hartree–Fock orbitals, in x2c-TZVPPall, plus MP2's change on going to x2c-QZVPPall with added diffuse functions. Hf to Hg instead have cc-pwCVTZ-PP and cc-pwCVQZ-PP, with core potentials. The valence is correlated, with any shells just under it, and the rest is frozen. It isn't extrapolated to a complete basis.", "thermal_terms": "An ideal gas at 1 bar, of rigid rotors with PBE0-D3(BJ)'s unscaled harmonic vibrations. The entropy of modes under about 100 cm⁻¹ is damped by Grimme's formula. Only one conformer counts, so entropies and free energies of floppy molecules are rough. All the methods share these terms, and the spin–orbit shift.", "charges_and_bond_orders": "Intrinsic charges and spin populations come from the DFT code's own form of intrinsic atomic orbitals, and bond orders are Wiberg–Mayer indices in similar orbitals.", "spin_orbit_coupling": "Only degenerate radicals' first-order lowering is counted, from their PBE0 orbitals, or for a free atom from the DFT code's built-in PBE atom."}, "check_against_measurements": "This reaction counts as unchecked, as the check had too few cases like it. On 30 measured exchange enthalpies (nearly all the mean, per ligand, of replacing all of a centre's halides, methyls or hydrides with HF or water), ωB97M-V is off by a mean of 5 kJ/mol (11%), and passes the marks that were set beforehand.", "check_of_the_search": "Of 139 random reactions that were searched again, with 2.5 times the effort and other random starts, 0 of 263 species and 2 of 32 saddles came out over 4 kJ/mol lower. The largest fall in a barrier was 41 kJ/mol (13%). The reaction enthalpies moved by a mean of 0.1 kJ/mol (0.04%). That leaves out 1 whose repeat hadn't ended.", "products_less_reactants": {"enthalpy_at_298_K_kJ_per_mol": {"ωB97M-V": 113.3, "PBE0-D3(BJ)": 112.0, "r²SCAN-D4": 118.1, "ωB97M(2)": 113.2, "CCSD(T)": 113.2}, "agreement": "The 5 values agree on its sign. They span 6 kJ/mol, or 5% of ωB97M-V's.", "its_parts_kJ_per_mol": {"ωB97M-V electronic energy": 120.1, "spin–orbit shift": 0.0, "PBE0-D3(BJ) zero-point energy": -8.6, "heating to 298 K": 1.8}, "PBE0-D3(BJ)_entropy_at_298_K_J_per_mol_K": 12, "ωB97M-V_Gibbs_energy_at_1_bar_kJ_per_mol": {"298 K": 110, "500 K": 107, "700 K": 103}, "D3(BJ)_dispersion's_part_of_PBE0's_value_kJ_per_mol": -1.4}, "barrier": {"path": "One step, in the reactant's spin, in which one molecule of the co-reactant binds to the centre, and passes a hydrogen to the leaving ligand's donor atom. No other mechanism was searched, and one may be faster. Any complex of the two reactants isn't calculated here. Where a Lewis acid meets a base such as NH3 or H2O, the barrier from their complex can be higher by 100 kJ/mol or more.", "no_result": "The search ended on a saddle point, at 75 kJ/mol from the separate reactants in ωB97M-V's enthalpy, but there the moving hydrogen is 3.6 Å from the N that it leaves or joins, with almost no bond to it. So that is the top of a whole molecule's turning or parting, and isn't taken as this step's barrier. The transfer itself may have no saddle, or one that was missed."}, "species": [{"species": "MgF2", "name": "magnesium difluoride", "formula": "F2Mg", "spin": "singlet", "starts_relaxed": {"by the learned potential": 8, "by DFT, until clearly higher": 3}, "in_PBE0-D3(BJ)": {"bonds_to_the_centre": [{"ligand": "F", "count": 2, "distances_Å": {"Mg–F": 1.747}, "bond_order": 0.24, "relaxed_force_constant_N_per_m": 345, "ligand's_intrinsic_charge_e": -0.9}], "angles_degrees": {"F–Mg–F": [180]}, "centre's_charge_e": {"intrinsic": 1.79, "Bader": 1.78}, "dipole_moment_D": 0.01, "highest_filled_level_eV": -10.28, "orbital_gap_eV": 8.51, "zero_point_energy_kJ_per_mol": 10.5, "entropy_at_298_K_J_per_mol_K": 247, "strongest_harmonic_infrared_bands_[cm⁻¹,km/mol]": [[162, 265], [877, 164]], "atoms_Å": "Mg 0.000 0.000 0.000; F 1.627 -0.171 0.613; F -1.627 0.170 -0.612"}}, {"species": "NH3", "name": "ammonia", "formula": "H3N", "smiles": "N", "spin": "singlet"}, {"species": "MgF(NH2)", "name": "amidofluoromagnesium", "formula": "H2FMgN", "spin": "singlet", "starts_relaxed": {"by the learned potential": 24, "by DFT, until clearly higher": 3}, "in_PBE0-D3(BJ)": {"bonds_to_the_centre": [{"ligand": "F", "count": 1, "distances_Å": {"Mg–F": 1.756}, "bond_order": 0.23, "relaxed_force_constant_N_per_m": 329, "ligand's_intrinsic_charge_e": -0.9}, {"ligand": "NH2", "count": 1, "distances_Å": {"Mg–N": 1.877}, "bond_order": 0.45, "relaxed_force_constant_N_per_m": 287, "ligand's_intrinsic_charge_e": -0.81}], "angles_degrees": {"F–Mg–N": [180]}, "centre's_charge_e": {"intrinsic": 1.71, "Bader": 1.74}, "dipole_moment_D": 2.06, "highest_filled_level_eV": -6.64, "orbital_gap_eV": 5.35, "zero_point_energy_kJ_per_mol": 67.7, "entropy_at_298_K_J_per_mol_K": 278, "strongest_harmonic_infrared_bands_[cm⁻¹,km/mol]": [[142, 67], [155, 98], [268, 85], [533, 90], [842, 165]], "atoms_Å": "Mg 0.000 0.000 0.000; F 0.533 -0.891 -1.416; N -0.568 0.952 1.515; H -1.472 1.376 1.652; H -0.025 1.136 2.344"}}, {"species": "HF", "name": "hydrogen fluoride", "formula": "HF", "smiles": "F", "spin": "singlet"}], "run_times": ["search over shapes, conformers and spins, with the learned potential OrbMol-v2, 4 runs (2 to 5 atoms): 10 to 21 s each on 4 vCPUs (AMD EPYC).", "PBE0-D3(BJ) relaxations and vibrations, in the DFT code, 4 runs (2 to 5 atoms): 4 to 57 s each on 4 vCPUs (AMD EPYC).", "single points in four functionals, with PBE0's charges and bond orders, in the DFT code, 5 runs (2 to 7 atoms): 9 to 50 s each on 4 vCPUs (AMD EPYC).", "CCSD(T) in a triple-zeta basis, and MP2 in a quadruple-zeta one, in the DFT code, 4 runs (2 to 5 atoms): 3 to 11 s each on 4 vCPUs (AMD EPYC).", "search for the saddle point, with the learned potential OrbMol-v2 (7 atoms): 74 s on 4 vCPUs (AMD EPYC).", "PBE0-D3(BJ) saddle search and vibrations, in the DFT code (7 atoms): 141 s on 4 vCPUs (AMD EPYC).", "CCSD(T) in a triple-zeta basis, and MP2 in a quadruple-zeta one, in the DFT code (7 atoms): 16 s on 8 vCPUs (AMD EPYC)."]}